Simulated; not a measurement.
{"formula": "YGe", "space_group": "Cmcm", "property": "orbital make-up of the electronic states", "method": {"name": "r²SCAN, with Löwdin's projections of the states", "program": "our DFT code", "known_error": "In our tests on 61 crystals, our DFT code and VASP agreed within 0.05 eV on a centre and 1 point on a share nine times in ten, but another choice of orbitals often changes a share by 10 to 60% of itself, and typically moves a centre by 0.1 eV, or by 0.3 for an early metal's d and 0.7 for a metal's p."}, "notes": ["Our DFT code projects the states on free atoms' orbitals, made orthogonal by Löwdin's method, and our own script averages over energy, so counts and shares are approximate.", "A shell's centre is the mean energy of the middle 80% of its filled states, over all its element's atoms, and its marks are the means around their 10% and 90% points. Its count includes its share of the bonds, so a formally empty shell has one too.", "Energies are from the Fermi level, and states are counted down to −17 eV. A shell may have gaps between its marks, so its centre is a mean and needn't be a level. Weight in a distant band can pull a mark far out, and the centre too.", "Densities of states are of both spins, and are converged to about 5%, except beside narrow peaks and in dips. Those at the Fermi level are averaged over about 0.1 eV, so beside a steep edge they take in its tail.", "The rest of the states lies in shells that aren't named, such as most elements' outer s, or in no orbital, as between the atoms. Most metals' empty p shells aren't projected on, so their neighbours' counts and shares take in part of that weight.", "The d shell of Y is wide enough to take in part of the neighbours' states, so its weight in the filled states and at the Fermi level can be too high.", "The remaining notes are on the crystal's structure and ground state.", "A crystal with this formula and space group has been made, but this one began from another, predicted structure, and needn't have the same arrangement of atoms."], "caution": "The crystal's structure or ground state is in some doubt; see the notes after the results.", "structure": {"cell": {"a": 4.314, "b": 13.108, "c": 6.464}, "sites": [["Y", "4c", 0, 0.0469, 0.25], ["Y", "4c", 0, 0.7769, 0.25], ["Ge", "8f", 0, 0.3975, 0.0471]], "relaxed_in": "r²SCAN", "starting_structure": "a calculated one from the Alexandria database"}, "values": {"filled_shells": {"Y 4d": {"electrons_per_atom": 2.1, "centre_eV": -2.17, "lower_mark_eV": -7.3, "upper_mark_eV": -0.3}, "Ge 4s": {"electrons_per_atom": 1.3, "centre_eV": -8.77, "lower_mark_eV": -10.7, "upper_mark_eV": -5.5}, "Ge 4p": {"electrons_per_atom": 2.9, "centre_eV": -2.8, "lower_mark_eV": -5.9, "upper_mark_eV": -1.1}}, "states_at_the_fermi_level_per_eV_per_atom": 0.46, "mean_states_per_eV_per_atom_in_ranges_from_the_fermi_level": {"−1.5 to 0 eV": 0.44, "−0.3 to 0 eV": 0.55, "0 to 0.3 eV": 0.44, "0 to 1.5 eV": 0.44}, "shares_at_the_fermi_level_percent": {"Y 4d": 71, "Ge 4p": 20, "Ge 4s": 1, "the rest": 7}, "states_at_the_fermi_level_per_eV_per_atom_of_its_element": {"Y 4d": 0.65, "Ge 4s": 0.012, "Ge 4p": 0.18}}, "ground_state": {"method": "r²SCAN", "program": "our DFT code", "energy_above_hull_meV_per_atom": 28, "magnetic_order": "ferromagnetic", "kind_of_order_is_decided_in_this_method": false}, "notes_on_the_results": {"notes": ["Within 1.5 eV of the Fermi level the density of states, per eV and atom and averaged over about 0.1 eV, is highest (0.73) at −0.35 eV. It stays above half of that from −0.72 to +1.13 eV. Within 1.5 eV of the Fermi level it is lowest (0.29) at −1.45 eV.", "The remaining notes are on the crystal's structure and ground state.", "The crystal lies 28 meV per atom above another structure of this formula, one from the Materials Project in space group Cmcm too but with its atoms arranged differently.", "DFT often gives a metal weak moments that the real one lacks, so this one's may not be real."]}, "run_times": {"this_property": ["Our DFT code, r²SCAN single point with density of states (8 atoms, 486 k-points, 2,560-point k-mesh for the density of states, spin-polarised): 61 s on 16 vCPUs (AMD EPYC)."]}}